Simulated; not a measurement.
{"formula": "In4AsP3", "space_group": "P-43m", "property": "point defect", "of": {"defect": "Ge on P's site"}, "method": {"name": "r²SCAN+rVV10 supercell at one k-point, searched from several starting structures in PBEsol, corrected for its size, and set against HSE06's band edges", "program": "VASP 6.6.1, with our DFT code for the band edges and the permittivity, and pydefect 0.10.1 for the correction", "known_error": "Twenty-four acceptors' levels were 0.26 eV from measured ones on average, and mostly too deep; formation energies were 0.5 eV off for Schottky and Frenkel pairs, nearly all in halides, and a like calculation of neutral oxygen vacancies was 0.8 eV off."}, "notes": ["Charges from +3 to −3 were calculated, in a supercell of 48 atoms whose images lie 10.3 Å apart. There, at one mean-value k-point, away from Γ, VASP relaxed 21 defect structures with PBEsol, and then, with r²SCAN+rVV10, the best at each charge that the defect held. A relaxation stops, often at its first step in the second functional, once it is predicted to gain under 4 meV more in the first or 8 meV in the second, and that gain is counted. One that runs out of steps may have up to 50 meV left. The size correction (after Kumagai and Oba) uses a static permittivity of 13.1."], "caution": "Some of these results are doubtful; see the notes after them.", "values": {"host_band_gap_eV": 1.14, "stable_charges": [0, -1], "transition_levels": [{"charges": "0/-1", "above_valence_band_eV": 0.2, "below_conduction_band_eV": 0.94}], "formation_energy_with_fermi_level_at_valence_band_top_eV": {"+2": 1.84, "+1": 1.36, "0": 1.09, "-1": 1.3}, "formation_energy_with_fermi_level_in_mid_gap_eV": 0.73, "growth_for_these_energies": {"favours_the_defect": "most", "chemical_potentials_from_elements_at_0_K_eV": {"Ge": 0.0, "P": -0.7}, "in_equilibrium_with": ["elemental Ge", "elemental In", "solid InAs from the Materials Project"]}, "unpaired_electrons": {"0": 1, "-1": 0}}, "structure": {"cell": {"a": 5.934}, "sites": [["In", "4e", 0.2539, 0.2539, 0.2539], ["As", "1a", 0, 0, 0], ["P", "3c", 0, 0.5, 0.5]], "relaxed_in": "r²SCAN+rVV10", "starting_structure": "an ordered model of a disordered alloy, made by putting other elements into a structure from the Materials Project or the Crystallography Open Database and relaxing it with the learned potential PET-OMat"}, "ground_state": {"method": "r²SCAN+rVV10", "program": "our DFT code", "energy_above_hull_meV_per_atom": 4, "magnetic_order": "none"}, "notes_on_the_results": {"notes": ["Aligned by the mean electrostatic potential, HSE06's valence-band top lies 0.21 eV below r²SCAN+rVV10's, and its conduction-band bottom 0.13 eV above r²SCAN+rVV10's, whose gap is 0.81 eV with the supercell's settings. Unless it is said below, a deep level stays put while those edges move, so its depth changes by that edge's shift.", "With r²SCAN+rVV10, VASP also ran the states that are stable or nearly so in a larger supercell, of 96 atoms whose images lie 14.5 Å apart, but at a charge of 0, a carrier that was held in the first cell didn't stay localised there. So they all keep the first cell's energies, of which that state's is less sure than usual.", "No positive state was found to be stable in the gap (though the crossing (+1/0) lies only 0.27 eV inside the valence band).", "At a charge of −1, it has 4 In at 2.56 Å, where P had 4 In at 2.56 Å. At a charge of 0, with one unpaired electron and 32% of the atoms' spin on one Ge, it has 4 In at 2.57 to 2.66 Å, where P had 4 In at 2.56 Å.", "These energies put the crystal 4 meV per atom above its competing phases of other formulas, which is within the functional's error, so it is taken as level with them, which narrows the chemical potentials' range or fixes them.", "The following capture's numbers are only for information, and aren't settled, since a carrier didn't stay localised in the larger supercell. At a charge of 0 the defect can capture an electron from the conduction-band bottom, which frees 0.94 eV. The atoms then move, by 3.0 amu^½ Å in mass-weighted distance, and give 0.19 eV to phonons, so the emission peaks at 0.75 eV. Of that relaxation, 0.04 eV is the correction for the cell's size, mostly for the ions' polarisation beyond it. The motion and its forces are only those within the cell. By the forces that set off that motion, the phonons' mean energy is 22 meV, and so the Huang–Rhys factor is 8.7. That makes the band 0.15 eV wide at half its height in the cold, and 0.24 eV at 300 K. The two states' parabolas cross 0.75 eV up, which is the classical barrier to capture without light. Any error in HSE06's gap passes into these energies.", "With the Fermi level at the valence-band top, the formation energy is 2.76 eV at a charge of +3. By these runs that charge is never stable, and in a larger cell the defect may not keep it.", "At a charge of +2 and +1, where it isn't stable, the last carriers may be the band's own, which only so small a cell holds near the defect. Only the nearest neighbours are listed, so longer bonds may be left out.", "The remaining notes are on the crystal's structure and ground state.", "At its size, the gap in r²SCAN+rVV10 is typically 20 to 40% too narrow, by our tests, and can be under half the real one."]}, "run_times": {"this_property": ["Our DFT code, r²SCAN single point, 2 runs (8 atoms): 5 s (54 k-points) and 9 s (256 k-points) on 4 vCPUs (AMD EPYC).", "Our DFT code, r²SCAN single point with band energies, 3 runs (8 atoms): from 7 s (108 k-points, bands at 3 k-points) to 14 s (108 k-points, bands at 51 k-points) on 4 vCPUs (AMD EPYC), summing to 28 s.", "Our DFT code, HSE06 single point (8 atoms, 5×5×5 k-mesh): 20 s on 16 vCPUs (AMD EPYC).", "Our DFT code, r²SCAN DFPT Γ-point phonons, permittivity and Born charges with their ground state (8 atoms, 108 k-points, 108-point k-mesh for the density and further k-points of its own for the field's response): 34 s on 16 vCPUs (AMD EPYC).", "pydefect, finite-size charge corrections, 27 runs: 2 to 3 s each on 4 vCPUs, summing to 65 s.", "Its runs, timed or not, include those on the perfect crystal, and any on an element, but not those behind its hull of competing phases."]}}